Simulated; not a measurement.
{"material": "amorphous SiO₂/largely crystalline HfO₂ with an oxide layer of 75% Sm and 25% Zr", "family": "dipole layers between amorphous silica and largely crystalline hafnia", "design": {"dopant": "Zr", "codopant": "Sm", "share": 75}, "added_cations_1e14_per_cm2": {"Sm": 5.44, "Zr": 1.81}, "method": "Learned potentials made this structure. NEP89 quenched the two films, and PET-MAD relaxed them, and then, with every mass set to 25 u, melted the middle of the stack at 5000 K, held it at 3200 K for 4.5 ps, cooled it to 1400 K in 9 ps and then to 100 K, and relaxed it. r²SCAN in our DFT code at 500 eV (PAW, Γ point, dipole correction) then relaxed it for up to 12 steps, towards 0.12 eV/Å. Atoms tagged 0 stayed where the potentials put them, and those tagged 2 moved as one body. The undoped stacks' and crystalline oxides' values were calculated beforehand in our DFT code, with the same PAW files. A threshold shift is the vacuum step of a blank, which is the same stack with a layer of HfO₂, less this stack's. The learned potential is poor for open 4f shells, so it melted Y in place of Sm, and only the DFT relaxation tells the two apart. There Sm is trivalent, with its 4f electrons held in the core, so their levels are left out of the gap.", "check_against_measurements": "This method missed its check: for six elements, differences between mean shifts were 0.32 V off, where 0.25 was allowed and predicting no change gives 0.44. That supports a large change's direction, and not its size. The other quantities are unchecked. No measured shift was compared for Sm. No measured shift was compared for Zr.", "limits": "There is no silicon channel, gate metal or fixed charge, and the layer was put at the interface by hand. The potentials have no explicit long-range electrostatics. PET-MAD's energies favour large dipoles more than r²SCAN's do, so it probably exaggerates differences between layers. The slab's free faces can set its gap. The melt's height is fixed by an assumed volume for each oxide, which the added thickness mostly repeats.", "note": "This is one small glass. Its step scatters from glass to glass by 0.6 to 1.2 V, depending on the layer, so only the mean of many is a prediction. A state's shares are as our DFT code divides it among the atoms, and another division would give other shares.", "caution": "Some of these results are doubtful; see the notes after them.", "zero_of_the_shifts": "The blank only adds HfO₂ to HfO₂, which should shift nothing, yet its vacuum step lies 0.26 ± 0.05 V from that of the stack with no layer, for an unknown cause. So the zero of these shifts is unsure by about that much, and those from the blank were mostly more negative than the measured ones.", "threshold_shift_of_all_cells_V": {"mean": -0.406, "standard_error": 0.067, "cells": 128, "mean_from_the_stack_with_no_layer": -0.142}, "r2SCAN": {"vacuum_step_hafnia_less_silica_eV": 0.022, "slab_gap_eV": 2.979, "highest_filled_state_shares": {"O": 0.95, "Si": 0.0, "Hf": 0.05, "Sm": 0.0, "Zr": 0.0}, "lowest_empty_state_shares": {"O": 0.51, "Si": 0.39, "Hf": 0.07, "Sm": 0.03, "Zr": 0.0}, "threshold_shift_V": -1.662, "largest_force_left_eV_per_angstrom": 3.879, "dopants": {"Sm": {"effective_coordination_number": 5.4, "oxygen_bond_angstrom": 2.301, "share_of_its_oxygens_on_Si": 0.38, "share_of_its_oxygens_on_Hf": 0.54}, "Zr": {"effective_coordination_number": 4.28, "oxygen_bond_angstrom": 2.022, "share_of_its_oxygens_on_Si": 0.33, "share_of_its_oxygens_on_Hf": 0.44}}, "Si_O_Si_bridges": 40, "oxygens_on_one_Si": 15, "O_O_bonds": 0}, "HSE06_on_that_structure": {"vacuum_step_hafnia_less_silica_eV": 0.023, "slab_gap_eV": 3.968}, "structure_from_the_learned_potentials": {"cell_angstrom": [10.5, 10.5, 29.0], "elements": "O O Si O Si O Si O O O O Si O Si O O Si O O O O O O Si O O O O Si O O O Si Si Si O O Si O O Si O Si O O Si Si O O Si O Si Si O Si Si O O O O O O O O O O O Si O O Si Si O O Hf Hf O O O Hf Hf O O O O Hf Hf O Hf O Hf Hf O O O O O O O Hf Hf O O O O O O O O O Hf Hf O O O Hf Hf O O Hf O Hf O O O O Hf O Hf Hf O Hf Hf O O O O O Hf O Hf O O O O Sm O Sm O O O Sm Zr Sm O O O O O Zr Sm O Sm O O", "tags": "000011001110110101010000001100001000010110110011101011110100011001001010111221221112122122212111212211112111122112121222212221112221122212121221111111111111111111111", "positions_angstrom": [[2.664, 7.051, 7.302], [5.564, 3.476, 7.773], [6.219, 0.589, 6.803], [2.446, 10.055, 8.713], [5.805, 4.731, 13.018], [7.325, 9.988, 10.128], [6.163, 3.412, 6.273], [1.375, 8.033, 5.269], [4.923, 5.277, 14.261], [6.791, 6.562, 9.815], [7.161, 8.719, 17.934], [8.824, 4.387, 7.091], [1.738, 5.989, 14.685], [4.923, 2.378, 11.296], [7.292, 1.156, 7.915], [7.653, 6.317, 15.522], [5.41, 6.345, 5.779], [4.169, 7.008, 9.702], [6.736, 7.254, 5.47], [10.483, 10.484, 9.798], [0.376, 8.959, 7.52], [8.032, 5.595, 7.771], [9.531, 3.603, 8.331], [0.558, 3.048, 8.353], [3.46, 4.846, 8.352], [6.916, 9.828, 6.069], [10.091, 8.296, 14.564], [6.023, 1.696, 10.282], [0.179, 8.973, 5.922], [4.008, 6.889, 5.085], [3.392, 2.081, 8.373], [5.607, 4.732, 5.455], [3.478, 2.121, 16.677], [7.649, 8.38, 6.261], [3.836, 6.4, 8.229], [9.908, 4.815, 5.95], [5.872, 1.86, 5.806], [10.208, 1.453, 10.602], [5.21, 6.528, 7.378], [0.07, 5.804, 12.566], [8.149, 4.887, 14.922], [7.77, 8.082, 7.871], [5.492, 6.92, 10.691], [9.355, 7.013, 9.766], [9.162, 8.438, 5.623], [3.307, 0.58, 7.751], [8.043, 6.82, 8.847], [9.771, 4.84, 14.818], [1.341, 3.622, 13.662], [0.934, 4.253, 5.845], [5.054, 6.906, 16.574], [4.21, 3.451, 8.637], [7.314, 1.026, 9.601], [3.783, 1.474, 11.972], [0.855, 10.007, 8.616], [6.932, 9.446, 11.646], [0.987, 2.714, 5.223], [4.354, 3.5, 10.243], [1.383, 4.032, 7.374], [1.86, 5.415, 5.211], [4.829, 0.07, 7.499], [0.744, 2.559, 9.894], [8.681, 1.741, 10.164], [2.594, 0.757, 6.296], [7.766, 3.491, 6.291], [5.401, 5.775, 11.817], [0.278, 0.039, 5.416], [2.464, 6.873, 5.682], [6.424, 0.514, 16.311], [0.528, 1.597, 7.605], [0.639, 5.046, 13.907], [1.073, 1.298, 6.075], [5.734, 8.328, 11.451], [3.592, 1.323, 15.253], [8.509, 5.327, 19.754], [2.395, 8.744, 23.494], [0.924, 8.747, 22.101], [6.782, 8.773, 14.795], [8.895, 8.755, 21.893], [2.397, 1.742, 23.494], [3.365, 8.771, 19.863], [7.459, 10.426, 19.794], [4.475, 5.427, 18.41], [1.249, 10.495, 23.915], [4.657, 3.467, 20.226], [2.396, 5.24, 23.492], [10.312, 3.493, 22.378], [4.072, 8.536, 14.433], [7.649, 5.245, 23.478], [3.694, 6.992, 23.864], [5.059, 6.994, 22.388], [3.218, 5.111, 19.849], [3.692, 10.493, 23.869], [2.167, 3.261, 19.805], [7.1, 5.439, 18.245], [9.936, 5.182, 18.265], [8.896, 1.744, 21.896], [4.772, 7.063, 20.308], [0.927, 5.242, 22.095], [5.056, 10.494, 22.391], [6.001, 10.425, 18.36], [4.627, 8.85, 18.34], [9.598, 2.058, 17.879], [9.799, 8.306, 17.968], [3.641, 8.748, 21.908], [4.824, 0.095, 20.246], [1.903, 5.078, 18.101], [10.106, 3.329, 20.202], [4.26, 1.388, 17.996], [6.171, 8.745, 22.095], [5.06, 3.493, 22.388], [8.629, 1.734, 19.78], [7.115, 1.776, 18.235], [6.173, 1.742, 22.102], [1.916, 7.528, 16.929], [10.314, 6.994, 22.377], [8.763, 8.802, 19.712], [8.946, 6.997, 23.846], [6.503, 10.492, 23.913], [7.648, 8.745, 23.48], [8.899, 5.246, 21.893], [5.903, 7.067, 18.58], [1.249, 3.494, 23.915], [8.944, 10.497, 23.856], [3.645, 1.741, 21.908], [4.303, 3.514, 16.595], [8.141, 1.679, 16.413], [7.574, 3.541, 19.997], [7.65, 1.743, 23.484], [10.311, 10.497, 22.381], [3.693, 3.49, 23.864], [3.305, 1.549, 19.866], [0.631, 3.428, 18.422], [6.173, 5.245, 22.094], [6.504, 3.498, 23.909], [1.251, 6.991, 23.909], [7.501, 7.151, 19.992], [8.944, 3.496, 23.849], [0.702, 6.862, 18.406], [3.645, 5.24, 21.908], [9.768, 7.378, 11.715], [0.927, 1.745, 22.099], [6.505, 6.996, 23.908], [9.904, 0.016, 20.259], [7.731, 3.495, 15.719], [8.494, 8.351, 16.081], [0.502, 8.751, 12.03], [3.319, 5.481, 16.392], [0.037, 1.221, 12.137], [8.99, 0.322, 15.183], [2.251, 10.41, 19.711], [2.178, 1.722, 13.425], [10.016, 10.027, 13.543], [5.338, 10.432, 14.47], [5.595, 3.213, 12.527], [1.944, 2.387, 17.163], [8.294, 8.703, 12.221], [7.389, 4.876, 13.432], [10.066, 7.017, 20.235], [5.595, 7.218, 14.782], [5.91, 3.65, 18.404], [2.229, 7.065, 19.766], [1.842, 8.229, 14.914], [1.306, 10.369, 14.218], [6.459, 0.096, 12.63]]}, "structure_after_r2SCAN": {"cell_angstrom": [10.5, 10.5, 29.0], "elements": "O O Si O Si O Si O O O O Si O Si O O Si O O O O O O Si O O O O Si O O O Si Si Si O O Si O O Si O Si O O Si Si O O Si O Si Si O Si Si O O O O O O O O O O O Si O O Si Si O O Hf Hf O O O Hf Hf O O O O Hf Hf O Hf O Hf Hf O O O O O O O Hf Hf O O O O O O O O O Hf Hf O O O Hf Hf O O Hf O Hf O O O O Hf O Hf Hf O Hf Hf O O O O O Hf O Hf O O O O Sm O Sm O O O Sm Zr Sm O O O O O Zr Sm O Sm O O", "tags": "000011001110110101010000001100001000010110110011101011110100011001001010111221221112122122212111212211112111122112121222212221112221122212121221111111111111111111111", "positions_angstrom": [[2.664, 7.051, 7.302], [5.564, 3.476, 7.773], [6.219, 0.589, 6.803], [2.446, 10.055, 8.713], [6.007, 4.739, 12.823], [7.233, 9.982, 9.839], [6.163, 3.412, 6.273], [1.375, 8.033, 5.269], [5.209, 5.203, 14.138], [6.945, 6.542, 9.859], [7.214, 8.815, 17.328], [8.824, 4.387, 7.091], [1.957, 6.092, 13.892], [5.068, 2.399, 11.222], [7.292, 1.156, 7.915], [7.781, 6.376, 15.132], [5.41, 6.345, 5.779], [4.27, 7.07, 9.665], [6.736, 7.254, 5.47], [10.346, 10.59, 9.602], [0.376, 8.959, 7.52], [8.032, 5.595, 7.771], [9.531, 3.603, 8.331], [0.558, 3.048, 8.353], [3.46, 4.846, 8.352], [6.916, 9.828, 6.069], [10.103, 8.106, 13.416], [5.97, 1.682, 10.111], [0.179, 8.973, 5.922], [4.008, 6.889, 5.085], [3.392, 2.081, 8.373], [5.607, 4.732, 5.455], [3.472, 2.067, 16.322], [7.649, 8.38, 6.261], [3.836, 6.4, 8.229], [9.908, 4.815, 5.95], [5.872, 1.86, 5.806], [10.153, 1.505, 10.418], [5.21, 6.528, 7.378], [0.289, 5.499, 11.909], [8.347, 4.987, 14.538], [7.77, 8.082, 7.871], [5.611, 6.985, 10.62], [9.559, 6.881, 9.513], [9.162, 8.438, 5.623], [3.307, 0.58, 7.751], [8.121, 6.818, 8.792], [9.952, 5.121, 14.391], [1.345, 3.5, 13.561], [0.934, 4.253, 5.845], [5.106, 7.157, 15.995], [4.21, 3.451, 8.637], [7.321, 1.051, 9.532], [4.16, 1.384, 12.074], [0.94, 9.404, 9.036], [7.267, 9.436, 11.359], [0.987, 2.714, 5.223], [4.318, 3.496, 10.267], [1.383, 4.032, 7.374], [1.86, 5.415, 5.211], [4.829, 0.07, 7.499], [0.752, 2.631, 9.916], [8.6, 1.828, 10.166], [2.594, 0.757, 6.296], [7.766, 3.491, 6.291], [5.405, 5.883, 11.79], [0.278, 0.039, 5.416], [2.464, 6.873, 5.682], [6.427, 0.705, 15.788], [0.528, 1.597, 7.605], [0.801, 5.025, 13.4], [1.073, 1.298, 6.075], [6.018, 8.358, 11.426], [3.41, 1.139, 14.965], [8.497, 5.49, 19.253], [2.35, 8.866, 22.991], [0.879, 8.869, 21.597], [6.969, 8.843, 14.313], [8.85, 8.878, 21.39], [2.351, 1.864, 22.99], [3.372, 8.974, 19.368], [7.43, 10.503, 19.313], [4.523, 5.568, 17.804], [1.204, 10.618, 23.411], [4.681, 3.616, 19.662], [2.35, 5.362, 22.988], [10.267, 3.616, 21.875], [4.222, 8.61, 13.803], [7.604, 5.368, 22.975], [3.648, 7.115, 23.36], [5.013, 7.117, 21.885], [3.296, 5.312, 19.329], [3.647, 10.616, 23.366], [2.158, 3.512, 19.546], [7.133, 5.644, 17.717], [9.942, 5.281, 17.78], [8.85, 1.867, 21.393], [4.717, 7.108, 19.786], [0.882, 5.365, 21.592], [5.011, 10.617, 21.887], [6.024, 10.511, 17.875], [4.644, 8.972, 17.844], [9.634, 2.209, 17.414], [9.877, 8.48, 17.577], [3.596, 8.871, 21.404], [4.764, 0.21, 19.762], [1.948, 5.144, 17.612], [10.081, 3.43, 19.745], [4.432, 1.498, 17.589], [6.126, 8.868, 21.591], [5.014, 3.616, 21.884], [8.645, 1.84, 19.297], [7.199, 1.834, 17.748], [6.128, 1.865, 21.598], [1.744, 7.549, 16.242], [10.269, 7.117, 21.873], [8.762, 8.919, 19.251], [8.901, 7.12, 23.343], [6.458, 10.615, 23.409], [7.603, 8.868, 22.976], [8.854, 5.369, 21.39], [5.893, 7.187, 18.082], [1.203, 3.617, 23.411], [8.899, 10.62, 23.353], [3.6, 1.864, 21.404], [4.172, 3.501, 15.994], [8.183, 1.743, 15.99], [7.581, 3.677, 19.447], [7.605, 1.866, 22.98], [10.265, 10.62, 21.878], [3.648, 3.612, 23.36], [3.245, 1.73, 19.355], [0.682, 3.565, 18.08], [6.128, 5.368, 21.59], [6.459, 3.62, 23.406], [1.206, 7.114, 23.406], [7.449, 7.316, 19.504], [8.898, 3.618, 23.346], [0.708, 6.955, 17.865], [3.6, 5.363, 21.404], [10.263, 7.311, 11.378], [0.882, 1.868, 21.595], [6.46, 7.119, 23.404], [9.885, 0.147, 19.758], [7.937, 3.585, 15.301], [8.707, 8.287, 15.686], [1.273, 8.461, 10.828], [3.374, 5.565, 15.785], [-0.036, 1.236, 11.954], [9.059, 0.143, 14.92], [2.236, 10.569, 19.15], [2.113, 1.576, 13.092], [9.621, 10.111, 13.094], [5.405, 10.598, 13.921], [5.901, 3.2, 12.369], [2.039, 2.188, 17.18], [8.788, 8.813, 11.505], [7.609, 4.972, 13.041], [10.026, 7.098, 19.74], [5.725, 7.35, 14.212], [5.955, 3.763, 17.805], [2.237, 7.247, 19.18], [1.944, 8.338, 14.207], [0.997, 10.266, 13.683], [7.152, 0.095, 12.456]]}, "notes_on_the_results": {"known_limit": "Where our DFT code holds a lanthanide's 4f shell in the core, it uses pslibrary's PAW files with an added f projector. That projector was set by agreement with VASP, so a repeat in VASP isn't wholly independent. "}, "run_times": ["melt and quench of 2 cells with the learned potential PET-MAD, 64 runs (165 atoms): 2,221 to 6,675 s each on 4 vCPUs (AMD EPYC, Intel Xeon).", "r²SCAN relaxation in our DFT code, 128 runs (165 atoms): 161 to 1,222 s each on 16 vCPUs (AMD EPYC, Intel Xeon).", "HSE06 single point in our DFT code, 4 runs (165 atoms): 526 to 1,057 s each on 16 vCPUs (AMD EPYC, Intel Xeon)."]}